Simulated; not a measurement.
{"formula": "Ir3Cu", "space_group": "C2/m", "property": "electric field gradients and quadrupole couplings", "method": {"name": "r²SCAN", "program": "dft", "known_error": "These runs use's own PAW data, which differ from the ground state's."}, "notes": ["The gradients are for atoms at rest. Vzz is the tensor's principal value of largest size. A coupling is the size of eQVzz/h, for the isotope's tabulated quadrupole moment Q (Stone, IAEA, INDC(NDS)-0833, 2021). A site's number counts its element's sites in the structure's order.", "Spin–orbit coupling is left out, which can move the gradients at and beside Ir. In our tests it moved some heavy elements' by next to nothing, and Bi's in Bi₂Se₃ by over half."], "caution": "Some of these results are doubtful; see the notes after them.", "structure": {"cell": {"a": 8.834, "b": 2.711, "c": 4.636, "beta": 99.97}, "sites": [["Ir", "2a", 0, 0, 0], ["Ir", "4i", 0.2525, 0, 0.7478], ["Cu", "2d", 0, 0.5, 0.5]], "relaxed_in": "r²SCAN", "starting_structure": "a calculated one from the Alexandria database"}, "values": {"sites": {"Ir1": {"Vzz_1e21_V_per_m2": 9.99, "asymmetry": 0.58, "Vzz_axis": "at 31° to its shortest bond (to Ir)", "isotope": "191Ir", "quadrupole_coupling_size_MHz": 197, "highest_NQR_line_MHz": 104}, "Ir2": {"Vzz_1e21_V_per_m2": 4.17, "asymmetry": 0.26, "Vzz_axis": "at 33° to its shortest bond (to Cu)", "isotope": "191Ir", "quadrupole_coupling_size_MHz": 82.3, "highest_NQR_line_MHz": 41.6}, "Cu": {"Vzz_1e21_V_per_m2": -0.85, "asymmetry": 0.01, "isotope": "63Cu", "quadrupole_coupling_size_MHz": 4.5, "highest_NQR_line_MHz": 2.25}}}, "ground_state": {"method": "r²SCAN", "program": "dft", "energy_above_hull_meV_per_atom": 55, "magnetic_order": "none"}, "notes_on_the_results": {"notes": ["By Löwdin's projections in the DFT code, Ir1's d orbitals hold 7.93 electrons, and dxy + dx²−y² − (dxz + dyz)/2 − dz² is +0.31, with z along the axis of Vzz; Ir2's d orbitals hold 7.92 electrons, and dxy + dx²−y² − (dxz + dyz)/2 − dz² is −0.10, with z along the axis of Vzz. These counts move charge from anions to cations, so they compare only between sites with like neighbours, and to about 0.03 electron. A positive imbalance makes Vzz more positive, but uneven p orbitals, which aren't counted, often outweigh it.", "The gradient at Ir1 and Ir2 is less sure than the known error says.", "At Cu, a coarser mesh of k-points may change the gradient by up to a quarter, or by 0.04 × 10²¹ V/m² where it is small."]}, "run_times": {"this_property": ["r²SCAN single point with electric field gradients (4 atoms, 19,000 k-points): 95 s on 16 vCPUs (Intel Xeon).", "r²SCAN single point with electric field gradients on a coarser k-mesh as a check (4 atoms, 7,776 k-points): 68 s on 4 vCPUs (Intel Xeon).", "r²SCAN single point (4 atoms, 3,960 k-points): 33 s on 16 vCPUs (Intel Xeon).", "Together these used 39 vCPU-minutes."]}}